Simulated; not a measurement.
{"formula": "LaCeHgO2", "space_group": "I4mm", "property": "Bader charges", "method": {"name": "r²SCAN, with Bader's analysis of the density", "program": "our DFT code", "known_error": "In our tests on over 100 crystals, our DFT code's and VASP's mean charges of an element differed by 0.01 e in the median, and by about 0.3 e at most, in perchlorates, where our DFT code's match a calculation with all the electrons."}, "notes": ["A Bader charge is not an oxidation state: in a salt it's usually smaller, and in an alloy it also counts how the atoms share the space.", "Our own script averages the atoms' charges, and gives any maximum of the density on a bond between two like atoms of a non-metal or metalloid to those atoms.", "Electrons between the atoms, as in an electride, count as an atom's unless the density has a maximum there.", "The values leave out spin–orbit coupling.", "The remaining notes are on the crystal's structure and ground state.", "r²SCAN leaves the 4f electron of trivalent Ce at the Fermi level, which can make an insulator a metal. A partly filled 4f shell has several states in r²SCAN, and a calculation can end in one that is up to 0.1 eV per atom above the lowest.", "Without a U, r²SCAN can turn an insulating oxide or halide with moments into a metal.", "r²SCAN can give a metal moments that are too large, or that the real one lacks, and can choose the wrong order."], "caution": "The crystal's structure or ground state is in some doubt; see the notes after the results.", "structure": {"cell": {"a": 4.118, "c": 12.841}, "sites": [["La", "2a", 0, 0, 0], ["Ce", "2a", 0, 0, 0.3182], ["Hg", "2a", 0, 0, 0.6564], ["O", "4b", 0, 0.5, 0.4038]], "relaxed_in": "r²SCAN", "starting_structure": "a calculated one from the Alexandria database"}, "values": {"mean_charges_e": {"La": 1.91, "Ce": 1.91, "Hg": -1.11, "O": -1.35}, "mean_basin_volumes_Å3": {"La": 21.1, "Ce": 20.4, "Hg": 39.6, "O": 13.8}}, "ground_state": {"method": "r²SCAN", "program": "our DFT code", "energy_above_hull_meV_per_atom": 0, "magnetic_order": "ferromagnetic", "kind_of_order_is_decided_in_this_method": false}, "notes_on_the_results": {"notes": ["The remaining notes are on the crystal's structure and ground state.", "The magnetic order is undecided, since the states that were compared may fill their orbitals differently."]}, "run_times": {"this_property": ["Our DFT code, r²SCAN single point with Bader charges (5 atoms, 800 k-points, spin-polarised): 2.6 min on 4 vCPUs (Intel Xeon)."]}}